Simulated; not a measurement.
{"formula": "HfNiPtAl", "space_group": "F-43m", "property": "orbital make-up of the electronic states", "method": {"name": "r²SCAN, with Löwdin's projections of the states", "program": "our DFT code", "known_error": "In our tests on 61 crystals, our DFT code and VASP agreed within 0.05 eV on a centre and 1 point on a share nine times in ten, but another choice of orbitals often changes a share by 10 to 60% of itself, and typically moves a centre by 0.1 eV, or by 0.3 for an early metal's d and 0.7 for a metal's p."}, "notes": ["Our DFT code projects the states on free atoms' orbitals, made orthogonal by Löwdin's method, and our own script averages over energy, so counts and shares are approximate.", "A shell's centre is the mean energy of the middle 80% of its filled states, over all its element's atoms, and its marks are the means around their 10% and 90% points. Its count includes its share of the bonds, so a formally empty shell has one too.", "Energies are from the Fermi level, and states are counted down to −12 eV, or −17 for Hf 5d and Al 3p. A shell may have gaps between its marks, so its centre is a mean and needn't be a level. Weight in a distant band can pull a mark far out, and the centre too.", "Densities of states are of both spins, and are converged to about 5%, except beside narrow peaks and in dips. Those at the Fermi level are averaged over about 0.1 eV, so beside a steep edge they take in its tail.", "The rest of the states lies in shells that aren't named, such as most elements' outer s, or in no orbital, as between the atoms. Most metals' empty p shells aren't projected on, so their neighbours' counts and shares take in part of that weight.", "These states are calculated without spin–orbit coupling, which would split Hf 5d and Pt 5d."], "structure": {"cell": {"a": 6.249}, "sites": [["Hf", "4a", 0, 0, 0], ["Ni", "4c", 0.25, 0.25, 0.25], ["Pt", "4d", 0.75, 0.75, 0.75], ["Al", "4b", 0.5, 0.5, 0.5]], "relaxed_in": "r²SCAN", "starting_structure": "a calculated one from the Open Quantum Materials Database"}, "values": {"filled_shells": {"Hf 5d": {"electrons_per_atom": 3.1, "centre_eV": -3.54, "lower_mark_eV": -6.5, "upper_mark_eV": -0.7}, "Ni 3d": {"electrons_per_atom": 8.9, "centre_eV": -1.94, "lower_mark_eV": -3.2, "upper_mark_eV": -0.7}, "Pt 5d": {"electrons_per_atom": 8.9, "centre_eV": -4.6, "lower_mark_eV": -5.9, "upper_mark_eV": -2.4}, "Al 3p": {"electrons_per_atom": 2.5, "centre_eV": -3.93, "lower_mark_eV": -6.9, "upper_mark_eV": -0.9}}, "states_at_the_fermi_level_per_eV_per_atom": 0.58, "mean_states_per_eV_per_atom_in_ranges_from_the_fermi_level": {"−1.5 to 0 eV": 0.53, "−0.3 to 0 eV": 0.57, "0 to 0.3 eV": 0.62, "0 to 1.5 eV": 0.37}, "shares_at_the_fermi_level_percent": {"Ni 3d": 34, "Hf 5d": 29, "Al 3p": 14, "Pt 5d": 13, "the rest": 10}, "states_at_the_fermi_level_per_eV_per_atom_of_its_element": {"Hf 5d": 0.66, "Ni 3d": 0.78, "Pt 5d": 0.31, "Al 3p": 0.33}}, "ground_state": {"method": "r²SCAN", "program": "our DFT code", "energy_above_hull_meV_per_atom": 85, "magnetic_order": "none"}, "notes_on_the_results": {"notes": ["Within 1.5 eV of the Fermi level the density of states, per eV and atom and averaged over about 0.1 eV, is highest (1.18) at −0.80 eV. It stays above half of that from −0.97 to −0.38 eV. Within 1.5 eV of the Fermi level it is lowest (0.065) at −1.20 eV."]}, "run_times": {"this_property": ["Our DFT code, r²SCAN single point with density of states (4 atoms, 10×10×10 k-mesh, 18×18×18 k-mesh for the density of states): 32 s on 4 vCPUs (Intel Xeon)."]}}